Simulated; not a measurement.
{"formula": "Cu3Ga2(SeO3)6", "space_group": "P2_1/c", "property": "band gap and magnetic moments under pressure", "method": {"name": "r²SCAN, from cells of slightly less and more volume with the shape and atoms relaxed, at 0 K", "program": "dft", "known_error": "In our tests of r²SCAN on nine mostly stiff crystals without moments, the gap's dE/d ln V was on average 1.0 eV from the measured one and its dE/dP 7 meV per GPa, though a soft crystal's error per GPa can be many times that, and those tests say nothing of a magnet's slopes."}, "notes": ["The remaining notes are on the crystal's structure and ground state.", "r²SCAN can choose the wrong magnetic order, or give one to a crystal that really has none."], "caution": "The crystal's structure or ground state is in some doubt; see the notes after the results.", "values": {"gap_slope_with_pressure_meV_per_GPa": 18.0, "gap_slope_with_log_volume_eV": -1.04, "least_direct_gap_slope_with_log_volume_eV": -1.04, "log_moment_slope_with_log_volume": 0.0, "hydrostatic_bulk_modulus_GPa": 58.0}, "structure": {"cell": {"a": 12.279, "b": 8.19, "c": 7.605, "beta": 95.84}, "sites": [["Cu", "2a", 0, 0, 0], ["Cu", "4e", 0.1206, 0.1243, 0.3681], ["Ga", "4e", 0.3254, 0.5064, 0.1342], ["Se", "4e", 0.1069, 0.6885, 0.1877], ["Se", "4e", 0.2866, 0.0972, 0.0517], ["Se", "4e", 0.4561, 0.698, 0.862], ["O", "4e", -0.0009, 0.7335, 0.5427], ["O", "4e", 0.017, 0.5362, 0.2451], ["O", "4e", 0.1781, 0.0323, 0.154], ["O", "4e", 0.177, 0.594, 0.0364], ["O", "4e", 0.2465, 0.0171, 0.8496], ["O", "4e", 0.2498, 0.1985, 0.5126], ["O", "4e", 0.3673, 0.7331, 0.1913], ["O", "4e", 0.3869, 0.526, 0.9116], ["O", "4e", 0.4463, 0.1107, 0.756]], "relaxed_in": "r²SCAN", "starting_structure": "a measured one from the Crystallography Open Database"}, "ground_state": {"method": "r²SCAN", "program": "dft", "energy_above_hull_meV_per_atom": 0, "band_gap_eV": 1.22, "magnetic_order": "antiferromagnetic"}, "notes_on_the_results": {"notes": ["With 2% less and more volume (steps of 0.02 in ln V), and the shape and atoms relaxed, in the same magnetic order, the pressure changes by +1.22 and −1.10 GPa, which is a bulk modulus of 58.0 GPa. Each 1% of volume changes a by 0.12%, b by 0.48% and c by 0.39%, and the angles too.", "The r²SCAN gap changes by +23 meV when squeezed and by −19 meV when stretched, so dE/d ln V is −1.04 eV and dE/dP is 18.0 meV per GPa.", "The gap stays direct, so the least direct gap has nearly the same slope.", "The integral of the spin density's size, which is 0.10 μB per atom, changes by 0.00% when squeezed and by 0.00% when stretched, so d ln m/d ln V is 0.00.", "The remaining notes are on the crystal's structure and ground state.", "Without a U, the gap in r²SCAN of a compound with moments on an open d shell can be several times too narrow."]}, "run_times": {"this_property": ["r²SCAN relaxation in a fixed cell, 7 runs (58 atoms, 60 k-points, spin-polarised): from 3.0 min (3 steps) to 8.0 min (8 steps) on 16 vCPUs (AMD EPYC), summing to 37 min.", "r²SCAN single point with band energies, 3 runs (58 atoms, 60 k-points, spin-polarised): from 1.7 min (bands at 29 k-points) to 2.4 min (bands at 49 k-points) on 16 vCPUs (AMD EPYC), summing to 6.1 min.", "Together these used 12 vCPU-hours."]}}